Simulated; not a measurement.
{"formula": "CrVMoO7", "space_group": "P-1", "property": "vacancy", "of": {"defect": "V vacancy", "charge": 0}, "method": {"name": "r²SCAN+U (U = 1 eV on Cr, 1 eV on V and 2.7 eV on Mo) supercell, relaxed in a fixed cell", "program": "dft", "known_error": ""}, "notes": ["It is in an antiferromagnetic supercell of 80 atoms that repeats every 10.5 Å.", "With a U, the energy of elemental V has a shift that is fitted to measured formation enthalpies.", "In the compound the chemical potential of V is at most its element's, and wherever it is lower, the vacancy costs less by as much.", "Only the neutral defect was calculated, though in a crystal with a gap a charged one may cost less.", "The remaining notes are on the crystal's structure and ground state.", "In our tests on oxides, the gap in r²SCAN with a U missed measured ones by 0.5 eV on average, and was about as often too wide as too narrow.", "r²SCAN+U can choose the wrong magnetic order, or give one to a crystal that really has none."], "structure": {"cell": {"a": 5.523, "b": 6.608, "c": 7.867, "alpha": 83.85, "beta": 90.49, "gamma": 78.26}, "sites": [["Cr", "2i", 0.1733, 0.3124, 0.0951], ["V", "2i", 0.3112, 0.7605, 0.164], ["Mo", "2i", 0.2874, 0.7898, 0.6091], ["O", "2i", 0.0591, 0.6822, 0.7181], ["O", "2i", 0.108, 0.6235, 0.0745], ["O", "2i", 0.2062, 0.0123, 0.1119], ["O", "2i", 0.2091, 0.0538, 0.5973], ["O", "2i", 0.3366, 0.7034, 0.3926], ["O", "2i", 0.4105, 0.3092, 0.9149], ["O", "2i", 0.437, 0.2911, 0.2649]], "relaxed_in": "r²SCAN+U (U = 1 eV on Cr, 1 eV on V and 2.7 eV on Mo)", "starting_structure": "a measured one from the Crystallography Open Database"}, "values": {"formation_energy_with_its_atom_put_in_its_element_eV": 10.55, "element_as": "V's fitted energy", "change_of_net_moment_muB": 1.0}, "ground_state": {"method": "r²SCAN+U", "program": "dft", "energy_above_hull_meV_per_atom": 5, "magnetic_order": "antiferromagnetic"}, "notes_on_the_results": {"notes": ["Relaxing moves the nearest atoms: 4 O by between 0.57 Å inwards and 0.27 Å outwards. That counts only the distance from the site, and the whole move is up to 1.42 Å. The distances that shorten by 0.4 Å or more, to under 3.6 Å, are 1 O–O from 2.70 to 1.20 Å, 1 Mo–O from 3.10 to 2.37 Å, 1 Cr–O from 4.10 to 3.03 Å, 1 O–O from 3.12 to 2.70 Å, 1 O–O from 3.69 to 2.94 Å, 1 O–O from 3.86 to 3.07 Å and 2 more, which may include new bonds. One further O atom moves by 0.7 Å.", "The crystal's gap in r²SCAN+U is 2.49 eV, and the vacancy leaves 2.0 empty states in it, about 1.3 eV above the valence band, and 1.0 empty states in it, about 1.8 eV above the valence band. Further empty levels lie down to about 0.2 eV under the conduction band, and its filled levels lie up to about 0.2 eV above the valence band.", "If V's charge in the crystal is +5, as was assumed, its vacancy leaves five holes. A U can hold them on single atoms, so relaxations were started with them on chosen atoms, and with none chosen. In the lowest, they go partly to 1 Cr at 3.5 Å from the empty site. The moment within that atom's sphere is 2.0 μB, against 2.3 in the crystal. Of the three starts, two ended in that state. The start with none chosen ended with them partly on 1 Cr at 3.5 Å, 0.43 eV higher. No start put a lone hole on a single anion. Other placements may be lower.", "A learned potential (PET-OMat) gave DFT its first guess. It also pushed the atoms around this vacancy to look for other minima, and the lowest that it reached in that way led DFT to the form that counts. Such a search can miss a still lower one. Five further starting structures for DFT had a new bond or two between the vacancy's anions, or one anion moved into the empty site. Those gave no clearly lower form. Also relaxed: the same site from its first guess, 0.23 eV higher (its largest move is O's 0.63 Å and its shortest new contact is Cr–O at 1.54 Å); the same site from a starting structure with bonded anions, 0.90 eV higher (its largest move is O's 1.68 Å, its shortest new contact is O–O at 1.29 Å and its highest filled level lies about 0.4 eV above the valence band); the same site from a starting structure with an anion in the empty site, 1.61 eV higher (its largest move is O's 2.66 Å and its shortest new contact is O–O at 1.34 Å); the same site from a starting structure with an anion in the empty site, 2.34 eV higher; the same site from a starting structure with bonded anions, 3.01 eV higher."]}, "run_times": {"this_property": ["The learned potential PET-OMat, relaxations of a supercell with a vacancy (79 atoms, 1 defect position): 4.0 min on 16 vCPUs (AMD EPYC).", "r²SCAN+U relaxation in a fixed cell, 22 runs (8 k-points, spin-polarised): from 62 s (80 atoms, 7 steps) to 9.5 min (79 atoms, 19 steps) on 16 vCPUs, summing to 1.8 h.", "r²SCAN+U single point, 2 runs (40 atoms, spin-polarised): 23 s (16 k-points) and 43 s (36 k-points) on 4 vCPUs (AMD EPYC).", "r²SCAN+U single point (79 atoms, 18 k-points, spin-polarised): 2.5 min on 16 vCPUs (Intel Xeon).", "Together these used 31 vCPU-hours.", "Its runs, timed or not, include those on the perfect crystal, but not any shared ones behind its element's energy."]}}